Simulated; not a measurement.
{"formula": "Hf3Ni2Pt2As4", "space_group": "Pm", "property": "orbital make-up of the electronic states", "method": {"name": "r²SCAN, with Löwdin's projections of the states", "program": "our DFT code", "known_error": "In our tests on 61 crystals, our DFT code and VASP agreed within 0.05 eV on a centre and 1 point on a share nine times in ten, but another choice of orbitals often changes a share by 10 to 60% of itself, and typically moves a centre by 0.1 eV, or by 0.3 for an early metal's d and 0.7 for a metal's p."}, "notes": ["Our DFT code projects the states on free atoms' orbitals, made orthogonal by Löwdin's method, and our own script averages over energy, so counts and shares are approximate.", "A shell's centre is the mean energy of the middle 80% of its filled states, over all its element's atoms, and its marks are the means around their 10% and 90% points. Its count includes its share of the bonds, so a formally empty shell has one too.", "Energies are from the Fermi level, and states are counted down to −12 eV, or −17 for Hf 5d, As 4s and As 4p. A shell may have gaps between its marks, so its centre is a mean and needn't be a level. Weight in a distant band can pull a mark far out, and the centre too.", "Densities of states are of both spins, and are converged to about 5%, except beside narrow peaks and in dips. Those at the Fermi level are averaged over about 0.1 eV, so beside a steep edge they take in its tail.", "The rest of the states lies in shells that aren't named, such as most elements' outer s, or in no orbital, as between the atoms. Most metals' empty p shells aren't projected on, so their neighbours' counts and shares take in part of that weight.", "These states are calculated without spin–orbit coupling, which would split Hf 5d and Pt 5d."], "values": {"filled_shells": {"Hf 5d": {"electrons_per_atom": 3.1, "centre_eV": -3.48, "lower_mark_eV": null, "upper_mark_eV": -0.8}, "Ni 3d": {"electrons_per_atom": 8.9, "centre_eV": -2.42, "lower_mark_eV": -4.2, "upper_mark_eV": -1.1}, "Pt 5d": {"electrons_per_atom": 8.8, "centre_eV": -4.13, "lower_mark_eV": -6.0, "upper_mark_eV": -1.9}, "As 4s": {"electrons_per_atom": 1.6, "centre_eV": -12.36, "lower_mark_eV": -13.4, "upper_mark_eV": -7.2}, "As 4p": {"electrons_per_atom": 3.7, "centre_eV": -4.62, "lower_mark_eV": -7.1, "upper_mark_eV": -1.4}}, "states_at_the_fermi_level_per_eV_per_atom": 0.23, "mean_states_per_eV_per_atom_in_ranges_from_the_fermi_level": {"−1.5 to 0 eV": 0.52, "−0.3 to 0 eV": 0.22, "0 to 0.3 eV": 0.24, "0 to 1.5 eV": 0.44}, "shares_at_the_fermi_level_percent": {"Hf 5d": 37, "Ni 3d": 28, "As 4p": 17, "Pt 5d": 9, "As 4s": 2, "the rest": 6}, "states_at_the_fermi_level_per_eV_per_atom_of_its_element": {"Hf 5d": 0.32, "Ni 3d": 0.36, "Pt 5d": 0.12, "As 4s": 0.012, "As 4p": 0.11}}, "structure": {"cell": {"a": 6.517, "b": 3.866, "c": 7.412, "beta": 89.81}, "sites": [["Hf", "1a", 0, 0, 0], ["Hf", "1a", 0.4828, 0, 0.8758], ["Hf", "1b", 0.5551, 0.5, 0.5003], ["Ni", "1a", 0.3953, 0, 0.2411], ["Ni", "1b", 0.6317, 0.5, 0.1371], ["Pt", "1a", 0.8537, 0, 0.6119], ["Pt", "1b", 0.2037, 0.5, 0.7525], ["As", "1a", 0.2476, 0, 0.5334], ["As", "1a", 0.7689, 0, 0.288], ["As", "1b", 0.2656, 0.5, 0.1042], ["As", "1b", 0.7721, 0.5, 0.8384]], "relaxed_in": "r²SCAN", "starting_structure": "a calculated one from the Open Quantum Materials Database"}, "ground_state": {"method": "r²SCAN", "program": "our DFT code", "energy_above_hull_meV_per_atom": 79, "magnetic_order": "none"}, "notes_on_the_results": {"notes": ["Part of Hf 5d lies far down, among the s bands, which pull its lower mark down to −8.8 eV, so that isn't given as a value.", "Within 1.5 eV of the Fermi level the density of states, per eV and atom and averaged over about 0.1 eV, is highest (0.83) at −0.80 eV. Within 1.5 eV of the Fermi level it is lowest (0.18) at −0.30 eV."]}, "run_times": {"this_property": ["Our DFT code, r²SCAN single point with density of states (11 atoms, 270 k-points, 1,530-point k-mesh for the density of states): 1.7 min on 16 vCPUs (AMD EPYC)."]}}